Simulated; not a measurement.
{"formula": "CoRuF6", "space_group": "R-3", "property": "magnetic ground state among collinear orders", "method": {"name": "r²SCAN+U (U = 2.3 eV on Co)", "program": "dft", "known_error": "On oxides and halides with a U in our tests, it told rightly whether a magnet has a net moment or is an antiferromagnet in 158 of 184, missed measured ordered moments by 0.3 μB on average, and gave an order to 10 of 11 that really have none."}, "notes": ["The moments are spins alone, and a site's is that within a sphere whose radius is about 0.4 of its atom's shortest bond. That holds only a third to three quarters of a 4d or 5d ion's spin."], "caution": "Some of these results are doubtful; see the notes after them.", "values": {"magnetic_order": "antiferromagnetic", "kind_of_order_is_decided_in_this_method": true, "net_moment_μB_per_formula_unit": 0.0, "site_moments_μB": {"Co": [2.62, -2.62], "Ru": [1.16, -1.16], "F": [0.06, -0.06, 0.02, -0.02]}, "list_of_orders_from_another_structure_or_filling": [{"order": "the ground state's order (spins opposed in 2/3 of the Co–Ru pairs at 3.69 Å, 2/3 of the Co–Co pairs at 5.41 Å and 2/3 of the Ru–Ru pairs at 5.41 Å)", "energy_meV_per_magnetic_atom": -75}, {"order": "spins opposed in half of the Co–Ru pairs at 3.69 Å, 2/3 of the Co–Co pairs at 5.41 Å and 2/3 of the Ru–Ru pairs at 5.41 Å", "energy_meV_per_magnetic_atom": -72}, {"order": "spins opposed in half of the Co–Ru pairs at 3.69 Å, 2/3 of the Co–Co pairs at 5.41 Å and 1/3 of the Ru–Ru pairs at 5.41 Å", "energy_meV_per_magnetic_atom": -71}, {"order": "Co opposed to Ru (spins opposed in all of the Co–Ru pairs at 3.69 Å, none of the Co–Co pairs at 5.41 Å and none of the Ru–Ru pairs at 5.41 Å)", "energy_meV_per_magnetic_atom": -18.7}, {"order": "parallel spins", "energy_meV_per_magnetic_atom": 0}]}, "structure": {"cell": {"a": 5.019, "c": 13.707}, "sites": [["Co", "3a", 0, 0, 0], ["Ru", "3b", 0, 0, 0.5], ["F", "18f", 0.0125, 0.3645, 0.2487]], "relaxed_in": "r²SCAN+U (U = 2.3 eV on Co)", "starting_structure": "a calculated one, made by putting other elements into a structure from the Materials Project or the Crystallography Open Database and relaxing it with the learned potential PET-OMat"}, "ground_state": {"method": "r²SCAN+U", "program": "dft", "energy_above_hull_meV_per_atom": 0}, "notes_on_the_results": {"notes": ["By their coarse meshes of k-points, the list's energies can be several meV off.", "Spins are opposed in 2/3 of the Co–Ru pairs at 3.69 Å and in 2/3 of the Co–Co pairs at 5.02 Å. The spins form alternating (110) layers, 2.5 Å apart.", "This is the lowest state found from 16 collinear starts. The list's distances and energies, per Co or Ru atom, are from rougher runs with fewer k-points, on the structure to which parallel spins first relaxed. With the two compared states relaxed and with the full k-points, this state lies 13.3 meV per Co or Ru atom below parallel spins. The list leaves out further states, from −70 up. In the list, the states at −18.7 and 0 are metals.", "The starting structure's symmetry leaves electrons in a partly filled degenerate level, which this order's lower symmetry splits. Parallel spins weren't found with the same distortion, so the small difference between the two may hold more than a coupling of the spins.", "In its magnetic order, a distortion strains the crystal by up to 0.5% and shifts atoms by up to 0.03 Å, which is averaged out in the structure that is given. Before that averaging, Co has 6 F (2 at 2.01, 2 at 2.02 and 2 at 2.05 Å); Ru has 6 F (2 at 1.90, 2 at 1.93 and 2 at 1.95 Å).", "The list is from before parallel spins gained 70 meV per Co or Ru atom, so its differences hold much of that gain, and aren't couplings of the spins.", "The electrons with a U may settle in several states, and this is the lowest that a search found in this cell. A run that starts from free atoms' orbitals, with high parallel spins, ends instead in a metal. Before DFT's relaxation, which may have begun from a structure that a learned potential had relaxed, that lies 125 meV per atom above the lowest state that a search of the orbitals finds.", "The crystal has moments on Ru, which has no U, and in our tests on such compounds the gap in r²SCAN+U was typically a third of HSE06's.", "The ground state leaves out spin–orbit coupling, which is strong on Ru, and can change or remove the moments, and with them the order and any gap."]}}